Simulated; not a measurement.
{"film": "amorphous In–Ga oxide (In:Ga = 1:1)", "defect": "one H in an oxygen vacancy", "series": "Single H atoms in oxygen vacancies in amorphous In–Ga oxide (In:Ga = 1:1), from site to site", "method": "Plane-wave PAW DFT in our DFT code, at the one k-point (¼, ¼, ¼) and at the film's own fixed lattice. r²SCAN found the structures, with the middle of a smooth cutoff at 330 eV in the searches and then at 540 eV. HSE06, DD-PBE0 and HISS are single points at those structures, at 510 eV. DD-PBE0 has 1/ε∞ = 0.275 of exact exchange, by the film's calculated ε∞, and HISS is a double range-separated hybrid. An even number of electrons was relaxed without spin, and then tested for a lower magnetic state in r²SCAN, but in the hybrids only at saddles with a narrow gap. \"HSE06, relaxed\" is no single point, but has each structure converged again in HSE06. At each charge DFT relaxed starting structures about the site, and for a full shell that stayed there a learned potential proposed more. The lowest form at the site was taken, which needn't be the lowest in the cell. Where hops were searched, it then settled, step by step, into any lower minimum that it reaches with its electrons kept, either over less than 0.2 eV or, if that minimum is no hop away, by a way no higher than its lowest hop. Values are for the settled form unless they say otherwise. Only forms with the H on metal were searched, and a hydroxyl beside trapped electrons may lie lower. Further electrons count as the defect's if a metal within 4.2 Å of the H has a good share of them, so their trap may be a new bond beside it. Some starts at −1 moved metals or an O by 1 to 3 Å to make room for one, and how fast such a form arises is unknown. The learned potential followed up only the first round of those starts, and only where that gave a new or lower form. A formation energy has the Fermi level at the conduction edge, counts O from ½O₂ and H from ½H₂ at rest, and has Kumagai and Oba's correction for a charge's images. A level (q/q′) is the Fermi level at which those charges tie. Levels are counted from the same method's conduction edge in the perfect cell, with its atoms at rest, so a negative one is in the gap and a positive one in the band. That edge is at Γ, from a 2×2×2 mesh. Electrons that spread over more than a quarter of the atoms are the band's, and give no value. Atoms' shares and charges, lengths and harmonic wavenumbers are r²SCAN's. A free energy adds the ideal gas and three modes for each atom that comes or goes, and no other change in the film's vibrations or edges. To see whether the glass itself had relaxed, each full shell's form was undone, with any missing O put back in the best of up to 25 holes. A form one hop away wasn't, and may include such a gain. It's the end of one of the lowest few hops, and others may end lower. In, Ga and Zn count as bonded to O within 2.65, 2.35 and 2.5 Å, and to H within 2.45, 2.2 and 2.25. A bond to O is broken or made if it passes that by 0.15 Å on both sides. Coordinates are in Å from the O, the vacant site, the H or the middle of two H.", "film's_making": "The film is modelled by 8 cubic, periodic and stoichiometric cells of 180 atoms, with no surface and no hydrogen of their own. A learned potential cooled each from a melt, at 10 K/ps from 1,900 to 700 K, at no pressure. r²SCAN relaxed the cells to zero pressure, though a cube keeps a shear stress of about 1 GPa, and aged them: it put a vacancy (neutral, and +2) or a proton at each O, or a hydride beside each metal atom, relaxed, undid that and relaxed again, and kept any form that was over 0.04 eV lower with no O–O or metal–metal bond. A wider search can still find lower ones. A sputtered or ALD film isn't made so, and its structure may differ.", "known_errors": "At 34 sites r²SCAN's search was repeated with twice the effort and another seed. Of their 60 forms, 49 kept their energy within 0.05 eV. Seven came out lower, by up to 0.4 eV (about 30% of r²SCAN's gap), and four higher, by up to 0.75. Forms in five compositions were relaxed again in cells eight times as large, in r²SCAN at the lower cutoff and with no new search. Some bare vacancies then gave their electrons to the band, and fell by 0.4 to 1.5 eV (30% of r²SCAN's gap or more), so the small cell can hold forms that a film wouldn't. They were all three neutral ones whose filled level lay within 0.3 eV of the conduction edge, three of 13 from there to 0.7, and seven of nine at +1 within 0.6, but none of 13 deeper forms. With electrons kept at the defect, 39 levels moved by 0.05 eV (root mean square; 4% of that gap), and 81 formation energies by 0.06, but 20 others, in which more than five atoms move over 0.5 Å, by 0.18 (15%). At the same structures, 16 r²SCAN levels differed in VASP by 0.04 eV, and 40 formation energies by 0.07 (root mean squares; 3 and 5% of the gap). From each method's conduction edge, 29 levels lay on average 0.57 eV higher in r²SCAN than in the RPA with G₀W₀'s edge, and 0.40 higher in HSE06 (19 and 14% of G₀W₀'s gap). DD-PBE0's and HISS's differed from the RPA's by 2 and 5% of it (root mean squares), though their gaps are 17% wider. Those tests were made before starts that rearrange the film were added at −1. With about twice the starts, that form's energy then stayed within 0.05 eV at 11 of 16 sites, fell at two, by up to 0.7 eV (about half of r²SCAN's gap), and rose at three, by up to 0.5. In cells eight times as large, 20 forms with two electrons trapped beside one H were relaxed again too. Five of the nine whose filled level lay over r²SCAN's conduction edge or within 0.3 eV of it gave them to the band, but none of 11 deeper ones. With their electrons kept, their levels moved by 0.05 eV (root mean square; 3% of r²SCAN's gap). ", "lab_check": "We found no measured thermodynamic level or formation energy of this defect in an amorphous film, so those and their trends with composition are unchecked. In crystalline ZnO, r²SCAN makes H on an O site a shallow donor, as is observed. Five of hydrogen's harmonic wavenumbers in crystalline ZnO and In₂O₃ were 5.3% from measured ones in r²SCAN (root mean square, with the stretches' anharmonicity taken out), which just misses our bar of 5%. This defect's two were 8% low and 5% high. HSE06's gap of amorphous InGaZnO₄ is 21% under measured ones, and DD-PBE0's and HISS's are 8 to 9% over.", "cell": {"atoms": "In36 Ga36 O108", "side_Å": 13.21, "film's_density_g/cm³": 6.02}, "site": "cell 5, site 122 (In2Ga2), an O that was chosen at random, apart from its cell's others", "that_O_in_the_perfect_film": {"its_metals_(and_how_many_O_each_has)": "Ga at 1.98 Å (5 O), Ga at 2.04 Å (5 O), In at 2.16 Å (5 O), In at 2.54 Å (5 O)", "Bader_charge_e": -1.31, "electron's_potential_energy_over_the_mean_at_O_eV": -0.16, "atoms_within_3.5_Å_xyz": "O 0.00 0.00 0.00; Ga 0.22 -1.17 -1.58; Ga -1.18 1.40 -0.90; In 1.94 0.47 0.80; In -1.78 0.11 1.81; O -1.07 -0.03 -2.31; O 0.76 -2.75 -0.50; O -0.48 2.89 0.08; O -2.58 1.34 0.38; O 1.85 -0.63 -2.32; O 2.39 1.79 -0.79; O -0.56 1.54 2.64; O -1.45 -1.84 2.23; O 1.83 -0.24 2.87; O 3.19 -1.26 0.39; In -0.83 -3.24 0.86"}, "cell's_gap_eV": {"r²SCAN": 1.53, "HSE06": 2.55, "DD-PBE0": 3.49, "HISS": 3.51, "HSE06, relaxed": 2.64}, "calculated_static_permittivity_in_the_correction": 12.9, "charges": [{"charge": "+1", "starting_structures": "28", "hydrogen_is": "H on metal", "hydrogen": [{"nearest_O_Å": 2.632, "its_metals": "In at 1.85 Å (4 O), Ga at 2.07 Å (4 O)", "Bader_charge_e": -0.46}], "from_the_chosen_site_Å": 0.46, "film's_change": {"furthest_move": "O by 0.64 Å", "move_over_0.5_Å": "2 O", "bonds_broken": "2 In–O and 1 Ga–O"}, "atoms_within_3.5_Å_xyz": "H 0.00 0.00 0.00; In 1.57 0.62 0.77; Ga -0.13 -1.11 -1.75; O 0.32 -2.55 -0.55; O -1.49 0.12 -2.19; Ga -1.90 1.70 -1.16; O 1.44 -0.44 -2.42; O 1.97 1.95 -0.83; O 2.80 -1.10 0.36; O -1.03 1.67 2.41; O -0.92 2.97 -0.23; O -2.00 -1.50 2.02; In -2.60 0.46 1.84; O 1.44 0.01 2.91; In -1.30 -3.01 0.83; Ga 1.99 -2.74 0.52; Ga 1.94 1.34 -2.52", "H's_wavenumbers_cm⁻¹": [1328, 721, 688], "formation_energy_eV": {"r²SCAN": 3.51, "HSE06": 3.61, "DD-PBE0": 4.06, "HISS": 4.44}, "of_which_the_images'_correction_in_r²SCAN_eV": 0.12, "to_add_for_a_free_energy_eV": {"for its O, against 0.2 bar of O₂": {"100 °C": -0.38}, "for its H, against 0.05 bar of H₂": {"100 °C": 0.28}, "note": "Those two gases can't be in equilibrium together. In H₂, water sets a far lower potential for O, which wasn't calculated."}}, {"charge": "0", "starting_structures": "7, of which 7 gave electrons to the conduction band", "no_form": "r²SCAN found none here, and the hybrids weren't tried."}, {"charge": "−1", "starting_structures": "74, of which 49 gave electrons to the conduction band, 5 trapped their charge elsewhere in the film and 1 went to another place or bonding", "hydrogen_is": "H on metal", "hydrogen": [{"nearest_O_Å": 2.849, "its_metals": "In at 1.78 Å (4 O)", "Bader_charge_e": -0.44}], "trapped_electrons": {"of_the_highest_filled_level": "Ga with 4 O has 20% (and gains 0.55 e), Ga with 3 O has 19% (and gains 0.59 e)", "closest_of_those_metals": "Ga–Ga at 2.45 Å, against 3.90 in the perfect film"}, "from_the_chosen_site_Å": 0.68, "film's_change": {"furthest_move": "Ga by 1.34 Å", "move_over_0.5_Å": "1 Ga, 1 In and 1 O", "bonds_broken": "1 In–O and 1 Ga–O", "bonds_made": "1 Ga–O"}, "atoms_within_3.5_Å_xyz": "H 0.00 0.00 0.00; In 1.69 0.53 0.20; In -2.32 0.33 1.33; Ga -1.54 1.70 -1.67; O 1.52 -0.13 2.41; Ga -0.26 -1.39 -2.49; O -1.00 1.68 2.12; O 0.29 -2.67 -1.13; O -1.95 -1.66 1.55; O 1.19 -0.38 -2.72; O 2.87 -1.23 -0.14; O 2.13 1.82 -1.44; Ga 0.71 1.57 -2.64; O -2.89 1.29 -0.38; O -1.73 -0.38 -2.78; O 0.68 -2.94 1.45; In -1.27 -3.11 0.29; O -1.14 3.18 -0.41; Ga 0.75 -1.72 2.90; Ga 2.00 -2.83 -0.02", "H's_wavenumbers_cm⁻¹": [1534, 662, 564], "trapped_electrons'_Kohn–Sham_level_eV": {"r²SCAN": -0.03, "HSE06": -0.61, "DD-PBE0": -1.45, "HISS": -1.19, "HSE06, relaxed": -0.82}, "formation_energy_eV": {"r²SCAN": 5.38, "HSE06": 4.98, "DD-PBE0": 4.62, "HISS": 4.93, "HSE06, relaxed": 4.91}, "of_which_the_images'_correction_in_r²SCAN_eV": 0.1, "to_add_for_a_free_energy_eV": {"for its O, against 0.2 bar of O₂": {"100 °C": -0.38}, "for its H, against 0.05 bar of H₂": {"100 °C": 0.28}, "note": "Those two gases can't be in equilibrium together. In H₂, water sets a far lower potential for O, which wasn't calculated."}}], "level_(+1/−1)_from_the_conduction_edge_eV": {"r²SCAN": 0.93, "HSE06": 0.69, "DD-PBE0": 0.28, "HISS": 0.24}, "stable_charge_at_the_conduction_edge,_before_any_hop": {"r²SCAN": "+1", "HSE06": "+1", "DD-PBE0": "+1", "HISS": "+1"}, "those_methods_agree_on_it": true, "formation_energy_of_this_site's_vacancy_with_no_H,_before_any_settling_elsewhere,_by_charge_eV": {"+2": {"r²SCAN": 4.12, "HSE06": 4.31, "DD-PBE0": 5.15, "HISS": 5.41, "HSE06, relaxed": 4.38}, "0": {"r²SCAN": 4.23, "HSE06": 4.12, "DD-PBE0": 4.23, "HISS": 4.83, "HSE06, relaxed": 4.08}}, "energy_of_filling_it_from_H₂,_for_each_H,_with_electrons_at_the_conduction_edge_eV": {"from charge 0 to +1": {"r²SCAN": -0.71, "HSE06": -0.51, "DD-PBE0": -0.17, "HISS": -0.39}, "from charge +2 to +1": {"r²SCAN": -0.61, "HSE06": -0.7, "DD-PBE0": -1.09, "HISS": -0.97}}, "notes": ["At charge +1, relaxing in HSE06 led to another structure, with a move of 0.6 Å, so that has no value.", "At charge −1, in r²SCAN, the highest filled level lies over the conduction edge or within 0.3 eV of it, so in a larger cell the band may take its electrons.", "At charge −1, a start whose charge was trapped further off, and so doesn't count as this defect's, lay 0.2 eV lower in the search."], "note_on_the_runs": "A run of rough relaxations has up to four, with the time of all and the steps of the longest.", "run_times": ["rough r²SCAN relaxations of a search, in our DFT code, 15 runs (180 atoms): 52 to 508 s each on 8 vCPUs (AMD EPYC).", "relaxations with a learned potential, and not DFT, 2 runs (180 atoms): 6 to 7 s each on one shared H100.", "rough r²SCAN relaxations of a search, in our DFT code, 24 runs (180 atoms): 172 to 3,417 s each on 4 vCPUs (AMD EPYC, Intel Xeon).", "r²SCAN relaxation and single point, in our DFT code, 3 runs (180 atoms): 304 to 593 s each on 8 vCPUs (AMD EPYC, Intel Xeon).", "single points in HSE06, DD-PBE0, HISS, with the search for lower states, in our DFT code, 2 runs (180 atoms): 38 to 41 s each on one H200.", "HSE06 relaxation and single point, in our DFT code, 2 runs (180 atoms): 25 to 33 s each on one H200.", "r²SCAN force constants by finite differences, in our DFT code, 3 runs (180 atoms): 249 to 490 s each on 8 vCPUs (AMD EPYC, Intel Xeon).", "single points in HSE06, DD-PBE0, HISS, with the search for lower states, in our DFT code (180 atoms): 2,297 s on 16 vCPUs (Intel Xeon).", "HSE06 relaxation and single point, in our DFT code (180 atoms): 582 s on 16 vCPUs (AMD EPYC).", "the molecule O₂ in each method, in our DFT code (2 atoms): 256 s on 8 vCPUs (AMD EPYC).", "the molecule H₂ in each method, in our DFT code (2 atoms): 149 s on 8 vCPUs (AMD EPYC).", "single points in r²SCAN, HSE06, DD-PBE0, HISS, with the search for lower states, in our DFT code (180 atoms): 144 s on one H200.", "single points in HSE06, with the search for lower states, in our DFT code (180 atoms): 40 s on one H200."]}